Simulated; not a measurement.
{"formula": "CrPaO4", "space_group": "Pbcn", "property": "refractive index and optical absorption", "method": {"name": "r²SCAN+U by independent particles, moved to HSE06's gap, without excitons, local fields, phonons or spin–orbit coupling", "program": "dft", "known_error": "We have no test on magnets, and in our tests on 54 other crystals with direct gaps over 1.2 eV, it missed the refractive index measured below the gap by 3% on average."}, "notes": ["In a magnet one shift for all transitions is crude, and those within an ion's own shell, which colour many such crystals, are missing. If p, d or f levels of Pa form a band edge, spin–orbit coupling mixes them, which can brighten a weak or forbidden transition, though not one that parity forbids. r²SCAN+U misplaces the f levels of Pa, so the transitions from or to them are unreliable.", "Spin–orbit coupling, which is left out, narrows the band gap by an estimated 0.21 eV, and may move the onsets by as much.", "The onsets share the error of HSE06's gap. In our tests on 44 magnetic insulators of 3d metals, HSE06 missed the measured gap, mostly an edge of absorption, by 0.7 eV on average, and was usually too wide.", "Coordinates of k are in the reciprocal axes of the conventional cell.", "The remaining notes are on the crystal's structure and ground state.", "Few compounds of Pa have been made, so a missing competing phase is likelier than usual.", "In our tests on oxides, the gap in r²SCAN with a U missed measured ones by 0.5 eV on average, and was about as often too wide as too narrow.", "With spin–orbit coupling a gap in r²SCAN+U is usually too narrow, so it needn't be nearer the real one than the gap without.", "r²SCAN+U can choose the wrong magnetic order, or give one to a crystal that really has none."], "structure": {"cell": {"a": 4.965, "b": 11.874, "c": 5.076}, "sites": [["Cr", "4c", 0, 0.0627, 0.25], ["Pa", "4c", 0, 0.3348, 0.25], ["O", "8d", 0.2171, 0.1879, 0.0933], ["O", "8d", 0.2248, 0.0509, 0.5686]], "relaxed_in": "r²SCAN+U (U = 1 eV on Cr)", "starting_structure": "a guess, made by putting other elements into another crystal's structure, and relaxing or resizing it with learned potentials"}, "values": {"refractive_index_at_long_wavelengths": 2.14, "electronic_permittivity": 4.6, "refractive_index_at_589_nm": 2.2, "refractive_index_at_589_nm_by_polarisation": {"along a": 2.2, "along b": 2.23, "along c": 2.16}, "birefringence_at_long_wavelengths": 0.066, "birefringence_at_589_nm": 0.071, "abbe_number": 30, "onset_of_direct_absorption_at_1_per_μm_eV": 4.29, "onset_above_band_gap_eV": 0.08, "onset_of_direct_absorption_at_10_per_μm_eV": 4.65, "direct_absorption_at_589_nm_per_μm": 0, "efficiency_of_an_ideal_solar_cell_0.5_μm_thick_by_direct_absorption_percent": 0.0}, "ground_state": {"method": "r²SCAN+U", "program": "dft", "energy_above_hull_meV_per_atom": 0, "magnetic_order": "antiferromagnetic"}, "notes_on_the_results": {"notes": ["Every transition is moved up by 1.68 eV, which makes the least direct gap 4.26 eV, as in HSE06. The band gap in HSE06 is 4.21 eV, and without phonons nothing is absorbed between the two.", "The transition across r²SCAN+U's least direct gap, at a point near k = (0.5, 0.5, 0.12), is weak: its Kane energy 2|p|²/m is 0.02 eV, as a mean over polarisations (0.00 along a, 0.04 along b and 0.01 along c). Several states lie at each end, and the Kane energy is summed over those at one end. No transition at that point up to 3.0 eV higher has a mean Kane energy of 1 eV.", "The polarisations' onsets lie close together: their spread, from where one reaches 1 per μm to where all do, is 0.05 eV.", "Up to 11 eV, the mean ε₂, smoothed by 0.1 eV, has a peak of 6.0 at 8.7 eV."]}, "run_times": {"this_property": ["HSE06 single point with band energies (24 atoms, 24 k-points, bands at 7 k-points, spin-polarised): 9.7 min on 16 vCPUs (Intel Xeon).", "r²SCAN+U single point with independent-particle optics, 2 runs (24 atoms, 144 k-points, spin-polarised): 1.9 min (1 k-point for the optics, 105 empty bands) and 23 min (135 empty bands, k·p interpolation between the k-points) on 16 vCPUs (Intel Xeon).", "Together these used 9.2 vCPU-hours."]}}